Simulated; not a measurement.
{"formula": "VOSe", "space_group": "P3m1", "property": "magnetocrystalline anisotropy and orbital moments", "method": {"name": "r²SCAN with spin–orbit coupling, by second variation with a local stand-in for r²SCAN's exchange–correlation kernel in the spins' response", "program": "dft", "known_error": "On 20 ferromagnetic metals in our tests, given their measured structures and orders, it had the measured easy direction for 15 and the anisotropy constant within a factor of two for 10, but another order can reverse its sign."}, "notes": ["The finest k-mesh has 7,776 points, with 39 empty bands and a smearing of 0.1 eV.", "The remaining notes are on the crystal's structure and ground state.", "Without a U, r²SCAN+rVV10 can turn an insulating oxide or halide with moments into a metal.", "r²SCAN+rVV10 can give a metal moments that are too large, or that the real one lacks, and can choose the wrong order."], "structure": {"cell": {"a": 3.14, "c": 5.467}, "sites": [["V", "1a", 0, 0, 0], ["O", "1b", "1/3", "2/3", 0.1269], ["Se", "1c", "2/3", "1/3", 0.6755]], "relaxed_in": "r²SCAN+rVV10", "starting_structure": "a calculated one from the Alexandria database"}, "values": {"anisotropy_constant_MJ_per_m3": null}, "ground_state": {"method": "r²SCAN+rVV10", "program": "dft", "energy_above_hull_meV_per_atom": 184, "magnetic_order": "ferromagnetic"}, "notes_on_the_results": {"notes": ["None of the figures below is given as a value, since it is an oxide or a halide that comes out as a metal, which is often false and then spoils the anisotropy.", "Spin–orbit coupling is added to the collinear state by second variation. In r²SCAN the spin moments within atomic spheres are V 1.12, O −0.04, Se −0.21 μB. The net spin moment gives μ₀M = 0.29 T.", "The easy axis comes out as c. Spins at right angles to it, along a, cost 0.084 meV per magnetic atom more, so K = 0.287 MJ/m³, to within about 0.208 from the k-points and their smearing.", "Orbital moments within atomic spheres, in second variation, with the spins along c and then along a, and positive where parallel to the atom's spin: V −0.021 and −0.024; Se 0.005 and 0.006 μB."]}, "run_times": {"this_property": ["r²SCAN single point with force-theorem magnetic anisotropy (3 atoms, 972 k-points, spin-polarised): 38 s on 4 vCPUs (AMD EPYC).", "r²SCAN single point with force-theorem magnetic anisotropy (3 atoms, 972 k-points, 7,776-point k-mesh for the non-self-consistent bands, spin-polarised): 35 s on 16 vCPUs (AMD EPYC).", "pymatgen, Ewald sums of magnetic dipoles: 2 s on 4 vCPUs (AMD EPYC).", "Together these used 12 vCPU-minutes."]}}